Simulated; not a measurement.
{"formula": "KClO3", "space_group": "P2_1/m", "property": "relaxed structure and ground state", "method": {"name": "BEEF-vdW", "program": "VASP 6.6.1", "in_general": "The crystal is relaxed with density functional theory in VASP, a plane-wave PAW code, using BEEF-vdW, a nonlocal van der Waals functional that was trained on molecules, solids and surfaces, with spin. DFT starts from a learned potential's guess (PET-MAD or PET-OMat) where that lies near the starting structure, and from the starting structure too where the guess goes far. A few collinear magnetic orders are tried wherever a moment survives, and the relaxation keeps the starting symmetry unless such an order lowers it. All this is at 0 K, for perfectly ordered crystals, without zero-point energy, spin–orbit coupling or a Hubbard U. VASP gives the energies, forces and stresses, and our own optimiser moves the atoms and the cell, with the stress corrected for the finite cutoff."}, "structure": {"cell": {"a": 4.808, "b": 5.731, "c": 7.361, "beta": 110.16}, "sites": [["K", "2e", 0.14, 0.25, 0.2923], ["Cl", "2e", 0.4521, 0.25, 0.8177], ["O", "2e", 0.7854, 0.25, 0.8823], ["O", "4f", 0.346, 0.0386, 0.6906]], "relaxed_in": "BEEF-vdW", "starting_structure": "a measured one from the Crystallography Open Database", "before_relaxation": {"space_group": "P2_1/m", "cell": {"a": 4.63, "b": 5.568, "c": 6.968, "beta": 108.37}, "sites": [["K", "2e", 0.1469, 0.25, 0.2914], ["Cl", "2e", 0.4465, 0.25, 0.8255], ["O", "2e", 0.7844, 0.25, 0.8835], ["O", "4f", 0.3399, 0.0361, 0.6943]]}}, "values": {"volume_Å3_per_atom": 19.04, "density_g_per_cm3": 2.14, "formation_energy_eV_per_atom": -0.748, "band_gap_eV": 5.55, "least_direct_gap_eV": 5.55, "magnetic_order": "none"}, "measured": ["Measured at an unlisted temperature: a = 4.630 Å, b = 5.568 Å, c = 6.968 Å and β = 108.37° (Acta Crystallographica B 37, 913, 1981; COD 2106873). The relaxed volume is 11.7% larger. In the measured cell, the relaxed fractional coordinates put every atom within 0.07 Å of its measured place."], "notes_on_the_results": {"notes": ["Relaxed KClO₃: space group P2_1/m, 10 atoms in the primitive cell, 19.04 Å³ per atom, 2.14 g/cm³", "Neighbours: K has 9 O at 2.90 to 3.21 Å. Cl has 3 O at 1.51 Å. O1 has 1 Cl at 1.51 Å and 3 K (1 at 2.91 and 2 at 3.21 Å). O2 has 1 Cl at 1.51 Å and 3 K (1 at 2.90, 1 at 2.94 and 1 at 3.01 Å).", "Formation energy: −0.748 eV per atom, from bcc K (space group Im-3m), Cl₂ molecules and O₂ molecules.", "Magnetism: no moments survive from a start with parallel spins.", "Band gap (BEEF-vdW): 5.55 eV, direct, at a point near k = (0.5, 0.3, −0.5). The valence bands are as high at a point near k = (0.5, 0.2, −0.5), to within 0.01 eV. Here k is in the reciprocal axes of the conventional cell."]}, "run_times": {"this_calculation": ["VASP, BEEF-vdW single point, 2 runs (10 atoms): 28 s (24 k-points, spin-polarised, light settings) and 1.7 min (120 k-points) on 16 vCPUs.", "The learned potential PET-OMat, finite-difference Hessian to precondition DFT's relaxation (10 atoms): 15 s on 4 vCPUs (AMD EPYC).", "VASP, BEEF-vdW relaxation (10 atoms, 24 k-points, 5 steps): 2.2 min on 16 vCPUs (AMD EPYC).", "VASP, BEEF-vdW single point with band energies (10 atoms, 48 k-points, bands at 176 k-points): 3.4 min on 16 vCPUs (AMD EPYC).", "Together these used 2.1 vCPU-hours."]}}